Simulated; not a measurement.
{"material": "amorphous Zn₄₉Mg₂₆Al₁₈Ga₇ oxide", "nominal_atomic_percent": {"Al": 8.47, "Ga": 3.29, "Mg": 12.24, "O": 52.94, "Zn": 23.06}, "how_its_cells_were_made": "The learned potential PET-MAD-S 1.6 cooled 6 melts of about 101 atoms (starting temperature 3000 to 3400 K) at 67 to 210 K/ps, with its pressure corrected to DFT's, to 45% of their starting temperature, and then to 300 K in a few ps. VASP, in r²SCAN+rVV10 without spin, then relaxed each glass's atoms and volume at 0 K. Springs kept the hot anions from pairing. So fast a quench leaves more disorder than a real glass has, and the composition may really crystallise or unmix.", "cell": "Number 6 of 6. One cell's values scatter about the glass's.", "atoms_in_the_cell": {"Al": 9, "Ga": 3, "Mg": 12, "O": 53, "Zn": 23}, "structure": {"method": "A learned potential's quench, last relaxed in r²SCAN+rVV10 by our DFT code.", "cubic_cell_side_angstrom": 10.576, "positions_angstrom": {"Al": [[9.4, 4.81, 4.16], [0.73, 5.58, 6.56], [5.86, 0.37, 8.69], [3.04, 1.14, 8.26], [5.34, 7.79, 3.77], [7.24, 9.93, 2.11], [4.46, 10.49, 3.68], [4.43, 9.36, 6.62], [2.92, 5.81, 3.04]], "Ga": [[4.03, 9.27, 10.05], [6.6, 3.97, 1.23], [4.9, 6.68, 0.89]], "Mg": [[9.38, 2.12, 1.75], [6.4, 4.56, 4.72], [4.87, 2.16, 6.13], [3.44, 3.62, 0.09], [8.81, 7.73, 1.9], [5.56, 3.7, 8.48], [8.22, 2.46, 9.48], [6.82, 1.68, 3.59], [1.81, 6.15, 0.52], [2.51, 7.73, 5.72], [2.05, 1.12, 2.32], [8.2, 5.19, 7.3]], "O": [[0.36, 4.92, 4.96], [2.53, 2.21, 9.59], [4.19, 1.48, 4.42], [2.74, 4.23, 3.73], [2.4, 9.5, 0.28], [3.57, 5.44, 1.34], [0.6, 7.45, 5.7], [8.09, 8.51, 6.14], [9.87, 6.15, 7.53], [9.25, 0.99, 6.28], [5.4, 10.44, 10.36], [6.52, 5.82, 0.98], [8.28, 3.39, 0.68], [8.22, 4.37, 5.4], [6.16, 3.5, 3.01], [4.51, 7.6, 6.97], [2.86, 2.0, 6.71], [1.39, 0.21, 8.41], [5.54, 3.12, 0.02], [3.88, 10.07, 8.33], [10.09, 2.03, 9.35], [3.66, 6.86, 4.26], [0.99, 1.42, 4.04], [9.06, 6.36, 3.43], [9.31, 6.46, 0.38], [5.76, 0.34, 2.49], [9.83, 3.68, 2.88], [7.57, 0.69, 9.03], [7.94, 9.1, 0.72], [0.96, 4.46, 0.3], [2.5, 5.94, 6.72], [6.19, 6.48, 4.66], [2.89, 10.13, 3.05], [7.07, 6.4, 8.33], [4.55, 7.52, 9.88], [10.06, 8.87, 2.92], [9.9, 8.77, 8.78], [6.71, 1.56, 5.5], [4.98, 1.79, 8.12], [3.44, 2.26, 1.61], [0.85, 4.0, 7.43], [7.54, 3.54, 8.05], [6.08, 9.83, 7.28], [1.66, 7.13, 9.41], [7.04, 8.46, 3.08], [3.84, 4.64, 8.9], [0.35, 1.0, 1.43], [5.09, 9.27, 4.79], [2.8, 9.63, 5.99], [4.58, 7.98, 2.13], [1.61, 6.87, 2.39], [8.31, 0.74, 2.69], [5.15, 4.13, 6.2]], "Zn": [[8.11, 2.56, 6.44], [2.55, 8.6, 2.03], [7.93, 7.51, 4.54], [10.41, 1.02, 7.68], [0.26, 7.41, 3.82], [1.04, 1.06, 10.26], [4.41, 5.88, 5.9], [8.56, 9.8, 9.67], [2.8, 3.88, 7.38], [3.43, 6.52, 8.49], [10.25, 0.1, 3.24], [1.3, 9.04, 9.21], [9.82, 8.14, 6.9], [7.64, 10.46, 6.16], [4.13, 3.04, 3.23], [9.81, 4.71, 1.14], [6.54, 7.87, 7.31], [2.23, 0.73, 5.32], [7.58, 6.52, 10.09], [0.75, 3.55, 9.23], [4.95, 1.37, 0.85], [10.28, 6.8, 9.3], [1.07, 3.32, 4.13]]}}, "density": {"method": "The volume that VASP's r²SCAN+rVV10 gave after the learned potential's quench.", "known_error": "It was 4% from the measured density (root mean square) in 45 oxide glasses and dense films.", "g_per_cm3": 4.34}, "thermal_conductivity": {"method": "Calculated by the harmonic theory of Allen and Feldman, in r²SCAN+rVV10 without spin, by our plane-wave PAW DFT code. That relaxed the cell's atoms again at its volume, to 0.003 eV/Å, and found its force constants by perturbation theory, at 500 eV and Γ. They were interpolated to 4×4×4 wavevectors, with the long-ranged forces of the Born charges. A mode's diffusivity sums its couplings to the others by the heat flux, and we gave that sum's delta function a Gaussian's standard deviation of 1.2 meV, which is four spacings of the lower half of the modes. The modes have Bose–Einstein statistics, and the structure is frozen at every temperature. Anharmonicity, the long free paths of sound waves, any electrons' heat and a film's interfaces are left out.", "known_error": "It usually reads low, and it failed its check on films. For about 55 bulk oxide glasses at room temperature, it gave a median 0.8 of the measured value, and 0.65 to 1.1 for eight in ten. About a quarter of those were measured as diffusivities, which we multiplied by our own heat capacities. For 19 oxide and nitride films the median was 0.8 too, but that range was 0.5 to 1.6, and it predicted the changes between one laboratory's films no better than assuming none. In–Zn and In–Ga–Zn oxides read 0.45 to 0.75, and no oxide of Hf or Zr could be checked. Other temperatures are nearly unchecked, and the cold values can be much lower still, as Si₃N₄'s was at 100 K.", "at_300_k_w_per_m_k": 0.881, "along_x_y_and_z_at_300_k_w_per_m_k": [0.854, 0.951, 0.837], "by_temperature_w_per_m_k": {"100 K": 0.447, "150 K": 0.618, "200 K": 0.738, "250 K": 0.822, "300 K": 0.881, "400 K": 0.953, "500 K": 0.993, "600 K": 1.02}}, "dielectric_response": {"method": "Perturbation theory in r²SCAN+rVV10 by our DFT code, on a shifted 2×2×2 mesh, with the ions' part from the harmonic modes at Γ. One soft mode can dominate that part in a cell.", "known_error": "These weren't themselves checked against measurements. In 356 oxide cells both constants were a median 2% above those of a method in VASP, whose static constant erred by about 25% against measured oxides. That one was 1.6 to 1.8 times too high for five of nine films with much La or Zr, and only 0.4 to 0.6 of the four highest measured constants, those of Nb₂O₅, SrTa₂O₆, LaLuO₃ and a bismuth borate.", "electronic_dielectric_constant": 3.44, "static_dielectric_constant": 10.8, "mean_born_charges_e": {"Al": 2.71, "Ga": 2.68, "Mg": 1.98, "O": -1.93, "Zn": 2.0}}, "notes_on_the_results": {"remarks": ["1 of the 6 melts showed Bragg peaks at first, and ended amorphous only when cooled again, faster."]}, "run_times": ["r²SCAN+rVV10 relaxation, perturbation theory with a field and Allen–Feldman sums in our DFT code (100 atoms): 558 s on 16 vCPUs (AMD EPYC)."]}